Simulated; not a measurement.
{"formula": "NaBa2CeSe4", "space_group": "P2/m", "property": "effective masses", "method": {"name": "r²SCAN+rVV10 without spin–orbit coupling or phonons, as the bare bands' conductivity masses, averaged over each edge's carriers at 300 K", "program": "The DFT code and BoltzTraP2 26.3.1", "known_error": "We have no test on magnets or on bands as narrow as its holes', whose masses depend strongly on the functional, and whose real carriers often hop as small polarons."}, "notes": ["A carrier's mass is the harmonic mean over directions.", "The distance to the next band is the least at one k-point, among the states within 0.1 eV of the edge.", "A density-of-states mass is that of one band with both spins which would hold as many carriers.", "The moments are held in their order, which a real crystal may have lost at 300 K. Another order, even of nearly the same energy, can halve or double a heavy mass.", "Values are capped at 50 mₑ. A heavier mass is only rough, and the interpolation's noise can make it far too light.", "Coordinates of k are in the reciprocal axes of the conventional cell.", "The remaining notes are on the crystal's structure and ground state.", "r²SCAN leaves the 4f electron of trivalent Ce at the Fermi level, which can make an insulator a metal. A partly filled 4f shell has several states in r²SCAN, and a calculation can end in one that is up to 0.1 eV per atom above the lowest.", "Beside the open 4f shell of trivalent Ce, Eu or Yb, the gap in r²SCAN+rVV10 usually opens at the 4f levels, and was 4 to 8 times too narrow in our tests on five oxides.", "r²SCAN+rVV10 can choose the wrong magnetic order, or give one to a crystal that really has none."], "caution": "Some of these results are doubtful; see the notes after them.", "structure": {"cell": {"a": 7.719, "b": 4.493, "c": 7.689, "beta": 108.92}, "sites": [["Na", "1a", 0, 0, 0], ["Ba", "1e", 0.5, 0.5, 0], ["Ba", "1g", 0.5, 0, 0.5], ["Ce", "1f", 0, 0.5, 0.5], ["Se", "2m", 0.2246, 0, 0.7368], ["Se", "2n", 0.2296, 0.5, 0.2549]], "relaxed_in": "r²SCAN+rVV10", "starting_structure": "a calculated one from the Alexandria database"}, "values": {"electron_mass_mₑ": 0.59, "electron_masses_by_direction_mₑ": {"along [101]": 0.4, "along b": 0.45, "along [10−1]": 3.1}, "electron_density_of_states_mass_mₑ": 0.49, "effective_density_of_conduction_states_at_300_K_per_cm3": 8.5e+18, "conduction_bottom_at": "Γ", "distance_to_the_next_conduction_band_of_its_spin_eV": 0.47, "distance_to_the_conduction_bottom_of_the_other_spin_eV": 0.1, "hole_mass_mₑ": "over 50", "hole_masses_by_direction_mₑ": {"along b": "over 50", "at 12° from [101]": "over 50", "at 12° from [10−1]": "over 50"}, "hole_density_of_states_mass_mₑ": 18, "effective_density_of_valence_states_at_300_K_per_cm3": 2e+21, "valence_top_at": "zone-boundary point k = (0, 0.5, 0)", "distance_to_the_next_valence_band_of_its_spin_eV": 1.05, "distance_to_the_valence_top_of_the_other_spin_eV": 1.08}, "ground_state": {"method": "r²SCAN+rVV10", "program": "dft", "energy_above_hull_meV_per_atom": 53, "magnetic_order": "ferromagnetic", "kind_of_order_is_decided_in_this_method": false}, "notes_on_the_results": {"notes": ["Holes, whose edge lies at the zone-boundary point k = (0, 0.5, 0): 57 mₑ along b, 2600 at 12° from [101] and 3500 at 12° from [10−1], with a harmonic mean of 160. Their density-of-states mass, that of one band with both spins which would hold as many carriers as all their valleys do, is 18.4 mₑ. At the edge's own wavevector, the next band of its spin lies 1.58 eV lower. Among the states within 0.1 eV of the edge, that vertical distance falls to about 1.05 eV. The other spin's edge lies about 1.08 eV lower.", "HSE06 puts the valence top at Γ, so the holes' masses may differ from these.", "The gap of these bands, 0.61 eV, is well under HSE06's, 2.10, so their edges may be other states than the real ones, or have other shapes.", "The conduction band may be cerium's 4f, which r²SCAN misplaces.", "The remaining notes are on the crystal's structure and ground state.", "The magnetic order is undecided, since the lowest states are too close to rank with confidence.", "The gap depends on the order: in r²SCAN+rVV10 and on the same k-points, another state, with opposed spins and no net moment, has a gap that is 0.07 eV wider."]}, "run_times": {"this_property": ["r²SCAN+rVV10 single point with band energies, 6 runs (8 atoms, 144 k-points, spin-polarised): from 29 s (bands at 93 k-points) to 4.4 min (bands at 320 k-points) on 16 vCPUs, summing to 10 min.", "BoltzTraP2, band interpolation and Boltzmann transport (8 atoms, 7 bands, 548 irreducible k-points): 29 s on 4 vCPUs (AMD EPYC).", "Together these used 2.8 vCPU-hours."]}}